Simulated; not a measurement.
{"material": "amorphous AlN", "defect": "Y in place of Al", "method": "These results are calculated by density functional theory, in the hybrid HSE06 unless a key names another functional. The film is modelled by 6 periodic cells, with no surface, which were chosen from 12 for a low energy and a wide gap. First the learned potential PET-MAD-S 1.6 quenched them from the melt at about 100 K/ps, with springs to keep hot anions from pairing. r²SCAN then aged each by keeping whichever of over 100 local disturbances lowered it, and r²SCAN+rVV10 relaxed it to zero stress. Plain r²SCAN then relaxed its atoms once more. Each site is a random Al atom of a cell. The film only relaxes about the defect, and isn't melted or annealed with it, so an impurity that was there during growth may be bonded otherwise. Our plane-wave PAW DFT code relaxed each charge at fixed volume and spin, first in r²SCAN (500 eV) from distorted starts and from the neighbouring charges' structures, and then in HSE06 (450 eV) from the best of those, at the k-point (¼, ¼, ¼), with Γ too for the band edges. Spin–orbit coupling and zero-point motion are left out. Charged cells have Kumagai and Oba's correction, and vertical levels that of Gake et al., both in our own code, with the film's dielectric constants from perturbation theory in r²SCAN, at Γ in one to three of its cells.", "known_error": "In our tests, mostly on vacancies, H and main-group guests in oxides and nitrides, a site's thermodynamic level in HSE06 moved by 0.05 eV in VASP at the same structures (root mean square), by 0.2 in a cell four times as large, and by 0.2 with 60% more starts, which moved a mean of six sites by 0.1. Most hardly moved, and a few by 1 eV or more. Those starts moved HSE06's vertical levels by 0.4 eV, and formation energies in both HSE06 and r²SCAN by 0.2, apart from two sites in Si₃N₄. Where we compared them, HSE06's gaps of such cells lay from about 1.5 eV under measured ones (SiO₂ and AlN) to about 1 over (Nb₂O₅), so whether a level near an edge is in a real film's gap isn't settled.", "check_against_measurements": "We found no measured level of an identified defect in an amorphous nitride. In HSE06, eleven vertical levels in amorphous oxides were 0.9 eV from measured absorption, photoemission and detrapping energies (root mean square), which misses our bar of 0.6, though an absorption also has the attraction that these leave out. The error in a change was 1.2 eV, against 2.1 for predicting none. HSE06's thermodynamic levels in two silicate glasses failed against redox potentials in melts: under 80% of pairs were in order, and changes were worse than predicting none. A melt compensates each charge and these cells don't, and the errors follow the defect's charge, by about 1 eV for each unit.", "definitions": "A level is the Fermi level at which two relaxed charges are equal in energy, whatever barrier lies between them. A vertical level keeps the atoms of its first charge, and has no attraction between electron and hole. Each method's edges are its own highest filled and lowest empty levels of the same cell with nothing added. They can be tail states, and they and the film's own traps can lie on the miscoordinated atoms that a fast quench leaves. U is the level at which a charge gains an electron less that at which it loses one. It is given only at sites where every carrier is on or beside the defect, and the spin on the Y changes in both steps with no bond between anions made or broken, so its mean needn't be the difference of the mean levels. A carrier counts as spread if under about half of it lies in a sphere of 15 atoms' volume. So small a cell can't hold a shallow, hydrogen-like state. A state with no unpaired electron is spin-restricted. Each method has its own state of each charge, which is the lowest that it found, except that one with a spread carrier has to be 0.7 eV lower to count, and one with a carrier trapped elsewhere 0.5 eV. Charges that weren't tried can be lower, as the film itself can trap further carriers. A bond is any contact within 0.45 Å of the covalent radii's sum that no third atom bridges at over 80°. Formation energies have the Fermi level at the method's own valence edge, and exchange atoms with hcp Y and fcc Al. They leave out what the glass itself gained, where undoing the defect shows a gain. If the Y held all the change, its formal valence would be the charge plus 3. An atom's spin or share is that in its Voronoi cell.", "charges_tried": ["+1", "0", "−1"], "site": "5 of 6", "place_angstrom": [6.77, 8.62, 6.18], "bonds_of_the_Al_that_was_there_in_r2scan": "N at 1.84, N at 1.85, N at 1.86, N at 1.89 Å", "the_host_cells_atoms_by_number_of_bonds_in_r2scan": {"Al": {"3": 2, "4": 50, "5": 2}, "N": {"3": 3, "4": 48, "5": 3}}, "structure_before_relaxing_made_from_the_r2scan_host": {"lattice_angstrom": [[10.479, -0.015, 0.032], [-0.015, 10.631, 0.062], [0.032, 0.062, 10.522]], "positions_angstrom": {"Al1": [3.15, 1.69, 5.89], "Al2": [1.75, 6.84, 5.74], "Al3": [10.29, 4.78, 3.6], "Al4": [6.52, 10.63, 10.24], "Al5": [8.08, 7.09, 2.48], "Al6": [2.25, 2.77, 8.8], "Al7": [0.48, 4.71, 6.62], "Al8": [5.97, 8.87, 3.47], "Al9": [9.98, 8.97, 7.02], "Al10": [8.47, 1.55, 9.95], "Al11": [3.83, 9.45, 5.52], "Al12": [2.97, 8.74, 2.9], "Al13": [4.85, 1.46, 7.86], "Al14": [4.55, 6.6, 1.9], "Al15": [8.0, 0.51, 7.07], "Al16": [7.97, 5.59, 5.41], "Al17": [8.32, 9.63, 1.28], "Al18": [0.63, 9.84, 2.33], "Al19": [9.01, 6.24, 8.34], "Al20": [2.17, 10.35, 8.19], "Al21": [5.87, 0.84, 5.16], "Al22": [10.29, 8.22, 10.36], "Al23": [2.81, 4.69, 3.76], "Al24": [1.4, 5.69, 9.27], "Al25": [7.61, 2.98, 6.95], "Al26": [4.69, 9.55, 8.3], "Al27": [9.5, 5.53, 0.59], "Al28": [3.67, 4.59, 6.86], "Al29": [9.61, 3.19, 1.52], "Al30": [6.46, 1.45, 2.33], "Al31": [1.29, 6.65, 1.68], "Al32": [5.45, 3.51, 4.5], "Al33": [7.8, 8.93, 8.92], "Al34": [0.27, 1.67, 6.6], "Al35": [8.44, 10.18, 4.32], "Al36": [1.11, 10.14, 5.19], "Al37": [10.3, 7.6, 4.13], "Al38": [8.29, 2.49, 4.54], "Al39": [2.15, 4.25, 1.29], "Al40": [4.29, 5.2, 9.83], "Al41": [3.2, 1.28, 3.08], "Al42": [3.3, 7.14, 7.7], "Al43": [6.4, 7.1, 0.09], "Al44": [0.46, 1.57, 3.57], "Al45": [6.67, 4.56, 1.71], "Al46": [0.76, 0.87, 0.32], "Al47": [4.6, 3.0, 1.59], "Al48": [9.87, 3.48, 9.01], "Al49": [4.78, 6.69, 4.98], "Al50": [6.12, 6.61, 7.74], "Al51": [3.08, 8.1, 10.41], "Al52": [7.17, 4.3, 9.81], "Al53": [3.65, 0.27, 0.32], "N54": [0.52, 8.19, 5.66], "N55": [8.35, 9.56, 6.15], "N56": [5.46, 4.02, 0.19], "N57": [6.38, 1.46, 6.85], "N58": [1.44, 0.96, 2.08], "N59": [7.03, 8.83, 0.12], "N60": [2.55, 4.32, 9.96], "N61": [4.51, 6.86, 0.05], "N62": [4.45, 1.88, 4.63], "N63": [1.21, 5.18, 4.79], "N64": [0.7, 3.12, 7.72], "N65": [4.61, 1.12, 1.71], "N66": [10.1, 2.3, 10.51], "N67": [3.46, 7.63, 5.92], "N68": [1.12, 8.05, 2.85], "N69": [10.17, 9.85, 0.72], "N70": [7.52, 0.82, 0.94], "N71": [9.23, 7.23, 1.07], "N72": [8.23, 4.23, 0.87], "N73": [10.2, 10.42, 3.93], "N74": [2.76, 10.07, 4.18], "N75": [8.03, 3.07, 8.78], "N76": [2.99, 3.21, 2.56], "N77": [7.16, 3.85, 5.32], "N78": [7.3, 1.01, 3.95], "N79": [6.04, 3.28, 2.76], "N80": [4.96, 0.36, 9.4], "N81": [1.91, 5.82, 7.39], "N82": [6.17, 8.52, 7.93], "N83": [3.09, 8.7, 8.66], "N84": [1.46, 1.66, 5.15], "N85": [6.47, 6.35, 1.88], "N86": [8.98, 1.88, 6.21], "N87": [9.02, 6.21, 3.88], "N88": [6.53, 6.78, 5.82], "N89": [3.71, 0.08, 6.93], "N90": [3.1, 9.31, 1.16], "N91": [3.58, 2.82, 7.44], "N92": [2.9, 5.79, 2.19], "N93": [2.22, 0.99, 9.6], "N94": [9.24, 5.37, 6.74], "N95": [5.63, 9.62, 5.1], "N96": [1.43, 7.2, 10.4], "N97": [7.24, 6.08, 9.14], "N98": [9.44, 8.08, 8.59], "N99": [7.76, 8.91, 3.01], "N100": [4.2, 4.88, 5.02], "N101": [8.02, 0.14, 8.86], "N102": [0.66, 10.47, 7.12], "N103": [4.56, 7.74, 3.34], "N104": [0.38, 4.84, 1.72], "N105": [4.53, 5.74, 8.02], "N106": [10.12, 5.24, 9.42], "N107": [9.69, 2.97, 3.39], "Y108": [6.77, 8.62, 6.18]}}, "gap_in_hse06_ev": 3.39, "gap_in_r2scan_ev": 2.66, "levels": [{"charges": "+1/0", "above_valence_edge_in_hse06_ev": 0.55, "below_conduction_edge_in_hse06_ev": 2.84, "above_valence_edge_in_r2scan_ev": 0.12, "notes_on_hse06": ["Here a carrier lies mainly on the film's atoms beyond the defect's first neighbours at charge +1, in a trap that the film has anyway or that the defect made."]}, {"charges": "0/−1", "above_valence_edge_in_hse06_ev": 2.79, "below_conduction_edge_in_hse06_ev": 0.6, "above_valence_edge_in_r2scan_ev": 2.18, "notes_on_hse06": ["Here a carrier lies mainly on the film's atoms beyond the defect's first neighbours at charge −1, in a trap that the film has anyway or that the defect made."]}], "states_in_hse06": [{"charge": "+1", "unpaired_electrons": 1, "carriers": "some trapped elsewhere in the film", "lowest_of_the_charges_tried_at_fermi_levels": "below 0.55 eV", "formation_energy_in_r2scan_ev": 2.31, "correction_included_in_hse06_ev": 0.38, "bonds_of_the_added_Y": "N at 2.12, N at 2.15, N at 2.16, N at 2.19, N at 3.03 Å", "atoms_with_most_spin": [{"atom": "N58", "spin": 0.5, "from_the_added_atom_angstrom": 7.1, "bonds": "Al at 1.88, Al at 1.95, Al at 2.10, Al at 2.16 Å"}, {"atom": "N76", "spin": 0.31, "from_the_added_atom_angstrom": 7.4, "bonds": "Al at 1.84, Al at 1.94, Al at 1.99, Al at 2.08 Å"}], "other_minima": [{"uncorrected_energy_over_this_in_hse06_ev": 0.62, "unpaired_electrons": 1, "carriers": "on or beside the defect"}], "unpaired_electrons_tried_in_either_method": [1], "starts": {"HSE06": 3, "r²SCAN": 15}, "largest_force_ev_per_angstrom": 0.021, "relaxed_positions_of_atoms_that_moved_over_0.15_angstrom": {"Al8": [5.89, 8.97, 3.29], "Al18": [0.82, 9.74, 2.24], "Al35": [8.57, 10.27, 4.24], "Al41": [3.29, 1.19, 3.16], "N55": [8.65, 9.77, 6.09], "N58": [1.52, 1.15, 2.05], "N73": [10.33, 10.47, 3.77], "N88": [6.4, 6.42, 5.88], "N90": [2.88, 9.35, 1.22], "N95": [5.54, 9.73, 4.88], "Y108": [6.95, 8.51, 5.95]}}, {"charge": "0", "unpaired_electrons": 0, "lowest_of_the_charges_tried_at_fermi_levels": "above 0.55 eV and below 2.79 eV", "formation_energy_in_r2scan_ev": 2.43, "bonds_of_the_added_Y": "N at 2.10, N at 2.15, N at 2.15, N at 2.19, N at 3.03 Å", "unpaired_electrons_tried_in_either_method": [0], "starts": {"HSE06": 1, "r²SCAN": 8}, "largest_force_ev_per_angstrom": 0.016, "relaxed_positions_of_atoms_that_moved_over_0.15_angstrom": {"Al8": [5.86, 8.99, 3.27], "N55": [8.6, 9.75, 6.13], "N88": [6.41, 6.42, 5.88], "N95": [5.52, 9.76, 4.87], "Y108": [6.9, 8.52, 5.95]}}, {"charge": "−1", "unpaired_electrons": 1, "carriers": "some trapped elsewhere in the film", "lowest_of_the_charges_tried_at_fermi_levels": "above 2.79 eV", "formation_energy_in_r2scan_ev": 4.61, "correction_included_in_hse06_ev": -0.02, "bonds_of_the_added_Y": "N at 2.11, N at 2.11, N at 2.16, N at 2.25, N at 2.86 Å", "atoms_with_most_spin": [{"atom": "Al8", "spin": 0.48, "from_the_added_atom_angstrom": 2.9, "bonds": "N at 1.87, N at 1.91, N at 2.00 Å"}], "unpaired_electrons_tried_in_either_method": [1], "starts": {"HSE06": 2, "r²SCAN": 9}, "largest_force_ev_per_angstrom": 0.023, "relaxed_positions_of_atoms_that_moved_over_0.15_angstrom": {"Al8": [5.86, 9.14, 3.2], "Al35": [8.56, 10.29, 4.29], "N55": [8.61, 9.77, 6.15], "N88": [6.39, 6.38, 5.9], "N95": [5.56, 9.73, 4.95], "N99": [7.85, 8.88, 3.14], "Y108": [6.99, 8.46, 5.84]}}]}